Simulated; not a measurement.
{"formula": "Ca6Bi3O", "space_group": "Cmc2_1", "property": "band gap", "method": {"name": "HSE06, without phonons or spin–orbit coupling", "program": "dft", "known_error": "In our tests HSE06 left no gap in two magnets that are measured to have one of about 1 eV or more."}, "notes": ["The calculation keeps the crystal's symmetry, so it could miss a gap that needs orbitals or charges to order, or atoms to pair."], "caution": "The crystal's structure or ground state is in some doubt; see the notes after the results.", "structure": {"cell": {"a": 12.204, "b": 14.95, "c": 7.232}, "sites": [["Ca", "4a", 0, 0.0524, 0], ["Ca", "4a", 0, 0.2179, 0.4236], ["Ca", "8b", 0.1427, 0.2579, 0.9844], ["Ca", "8b", 0.1555, 0.4807, 0.4339], ["Bi", "4a", 0, 0.3813, 0.7172], ["Bi", "8b", 0.1782, 0.1064, 0.6616], ["O", "4a", 0, 0.1895, 0.1203]], "relaxed_in": "r²SCAN+rVV10", "starting_structure": "a calculated one from the Alexandria database"}, "values": {"band_gap_eV": 0.0}, "ground_state": {"method": "r²SCAN+rVV10", "program": "dft", "energy_above_hull_meV_per_atom": 160, "band_gap_eV": 0.0, "band_gap_with_spin_orbit_eV": 0.0, "magnetic_order": "ferromagnetic", "kind_of_order_is_decided_in_this_method": false}, "notes_on_the_results": {"notes": ["Neither spin has a gap at the Fermi level in HSE06.", "The remaining notes are on the crystal's structure and ground state.", "The magnetic order is undecided, since a rougher run with opposed spins, which are slight within the atomic spheres, ended near or below parallel spins and wasn't followed up. DFT often gives a metal weak moments that the real one lacks, so this one's may not be real."]}, "run_times": {"this_property": ["HSE06 single point with band energies (20 atoms, 16 k-points, bands at 2 k-points, spin-polarised): 88 s on 32 vCPUs (AMD EPYC)."]}}